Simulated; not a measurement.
{"formula": "Zr2NbSe4", "space_group": "C2/m", "property": "relaxed structure and formation energy", "method": {"name": "r²SCAN", "program": "dft", "known_error": "On compounds other than oxides and halides in our tests, it missed measured formation enthalpies by 0.06 eV per atom and volumes by 1.6% on average. Its competing phases and elements may have used any of our builds. Put on one zero, their energies agreed within 0.13 meV per atom in nine of ten, but about one magnetic run in fifty ended in another state."}, "notes": ["A learned potential took the relaxation's first steps, and DFT finished it. No distortion of lower symmetry was looked for, except any that an order of spins or orbitals brings, so the crystal may be unstable against one.", "The hull is built from a list of measured and predicted phases of these elements, in the same method. Most of those were relaxed by a learned potential and then loosely by DFT, which in a few left the potential's cell as it was.", "In our tests the cohesive energies of 22 transition metals missed by 0.4 eV per atom on average, and a compound carries its elements' errors in proportion.", "The states at the Fermi level are averaged over about 0.1 eV.", "A label such as Se1 counts that element's sites, in the structure's order.", "The formation energy is relative to ω-Zr (lower in r²SCAN than its usual form), bcc Nb and trigonal Se.", "Our list of phases has no other structure of this formula, so none was compared.", "r²SCAN can give a metal moments that are too large, or that the real one lacks, and can choose the wrong order."], "structure": {"cell": {"a": 14.474, "b": 3.652, "c": 6.624, "beta": 116.9}, "sites": [["Zr", "4i", 0.2531, 0, 0.2778], ["Nb", "2a", 0, 0, 0], ["Se", "4i", 0.1143, 0, 0.4446], ["Se", "4i", 0.3729, 0, 0.0432]], "relaxed_in": "r²SCAN", "before_relaxation": {"source": "a calculated one from the Alexandria database", "space_group": "C2/m", "cell": {"a": 14.648, "b": 3.565, "c": 6.61, "beta": 116.68}, "sites": [["Zr", "4i", 0.2523, 0, 0.2795], ["Nb", "2a", 0, 0, 0], ["Se", "4i", 0.1113, 0, 0.4396], ["Se", "4i", 0.3755, 0, 0.0516]]}}, "values": {"formation_energy_eV_per_atom": -1.317, "energy_above_hull_meV_per_atom": 79, "cohesive_energy_eV_per_atom": 5.31, "band_gap_eV": 0.0, "states_at_fermi_level_per_eV_per_atom": 0.33, "unenhanced_sommerfeld_coefficient_mJ_per_K2_per_mol_of_atoms": 0.78, "density_g_per_cm3": 6.29, "volume_Å3_per_atom": 22.3, "magnetic_order": "antiferromagnetic", "kind_of_order_is_decided_in_this_method": true, "net_moment_μB_per_formula_unit": 0.0, "dimensions_of_bonding": 3, "is_polar": false, "nearest_neighbours_Å": {"Nb–Se": 2.65, "Zr–Se": 2.68}, "neighbours": {"Zr": "6 Se at 2.68 to 2.80 Å, 1 Nb at 3.27 Å and 4 Zr (2 at 3.50 and 2 at 3.65 Å) [ZrSe₆ octahedron, angles 82 to 99°]", "Nb": "6 Se (2 at 2.65 and 4 at 2.70 Å) and 2 Zr at 3.27 Å [NbSe₆ octahedron, angles 85 to 95°]", "Se1": "1 Nb at 2.65 Å and 3 Zr (2 at 2.68 and 1 at 2.70 Å)", "Se2": "2 Nb at 2.70 Å and 3 Zr (2 at 2.77 and 1 at 2.80 Å)"}, "shortest_distances_of_other_pairs_Å": {"Nb–Nb": 3.65}, "lowest_mixture_of_other_formulas": [{"formula": "Zr2Se3", "space_group": "Cc", "share_of_atoms": 0.476, "formation_energy_eV_per_atom": -1.59, "structure_is_by_analogy": true}, {"formula": "Nb3Se4", "space_group": "P6_3/m", "share_of_atoms": 0.333, "formation_energy_eV_per_atom": -1.028, "structure_is_from": "the Materials Project"}, {"formula": "ZrSe", "space_group": "P-6m2", "share_of_atoms": 0.191, "formation_energy_eV_per_atom": -1.554, "structure_is_from": "the Materials Project"}], "energy_above_that_mixture_meV_per_atom": 79}, "notes_on_the_results": {"notes": ["Through its 6 Se, Zr shares a face with 1 Nb, edges with 6 Zr, and corners with 6 Nb. Through its 6 Se, Nb shares faces with 2 Zr, edges with 2 Nb, and corners with 12 Zr."]}, "run_times": {"relaxation_and_ground_state": ["The learned potential PET-MAD, first guess at the structure, which DFT may not use (7 atoms): 12 s on 4 vCPUs (AMD EPYC).", "r²SCAN single point, 6 runs (7 atoms): from 10 s (240 k-points, light settings) to 18 s (240 k-points, spin-polarised, light settings) on 4 vCPUs, summing to 89 s.", "r²SCAN single point, 13 runs (spin-polarised): from 10 s (7 atoms, 360 k-points, light settings) to 89 s (28 atoms, 196 k-points) on 16 vCPUs, summing to 6.7 min.", "r²SCAN relaxation, 3 runs (spin-polarised, 6 steps): from 15 s (7 atoms, 240 k-points) to 73 s (28 atoms, 75 k-points) on 16 vCPUs (AMD EPYC), summing to 2.0 min.", "r²SCAN single point with band energies (14 atoms, 392 k-points, bands at 421 k-points, spin-polarised): 98 s on 16 vCPUs (Intel Xeon).", "Together these used 2.9 vCPU-hours."]}}